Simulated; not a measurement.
{"material": "AuGa₂ on GaN(000-1)", "family": "contacts to nitride semiconductors", "design": {"semiconductor": "GaN", "face": "(000-1)", "contact": "AuGa2"}, "name": "AuGa₂ on GaN(000-1)", "semiconductor": "GaN", "semiconductor_face": "(000-1)", "contact": "AuGa2", "contact_structure": "fluorite type", "contact_space_group": "Fm-3m", "spin": "none, so any magnetic order is left out", "terminating_element": null, "segregated_element": null, "method": "Periodic cells of alternating semiconductor and contact, each with two interfaces and its own orientation of the contact, which takes the strain. The learned potential PET-MAD chose each cell's endings and arrangement. Our DFT code then relaxed all but the semiconductor's middle in r²SCAN (PAW, 480 eV). A barrier joins r²SCAN's Fermi level to the bulk's HSE06 band edges through the electrostatic potential in that middle, with spin–orbit coupling in the valence edge. It is the named face's, and the interface energy is the mean of that face's and the opposite one's. The interface energy is against the bulk semiconductor and the strained contact, whose strain energy is the learned potential's, at the chemical potentials given, which are in the middle of any range that is left free, and against the pure element for any added atoms. That with no reservoir has each cell at the potentials that favour it least, of those that the two crystals allow. A relaxation has settled once its forces are under 0.12 eV/Å and the next step promises under 0.03 eV, or once they are under 0.35 eV/Å and two steps have gained under 0.03 eV.", "check_against_measurements": {"summary": "This method failed its comparison with measurements on such contacts. Against published electron barriers of 13 contacts on GaN and AlN, it was 1.16 eV off (root mean square), though studies of n-type and p-type layers differ by more than that among themselves. Within one study, the difference between two contacts was 1.00 eV off, which is worse than the 0.42 eV of predicting none. AlGaN₂, BN, most compounds and interface energies are unchecked. That comparison came before the search was made to favour stoichiometric faces, and a rerun of most of its cases was still worse than predicting none. The calculated gaps of GaN and AlN are 3.15 and 5.61 eV, against a measured 3.43 (Liu et al., MRS Proceedings) and 6.02 (Physical Review B 82, 075208, 2010). So these values are this method's, and aren't known to be a real contact's.", "properties": {}}, "notes": ["with one cell, the barrier is that of the arrangement found, and another search could give a different one", "on this polar face the barrier is rough, as the potential's slope in the semiconductor's middle is followed in a straight line to the face", "every interface is clean and at 0 K; the search lets the outer 3 to 4 Å of each crystal mix, which for a reactive metal can take up most or all of the contact, as that may be only 11 Å thick", "the search is short and can miss the lowest arrangement, and the barriers have no image lowering or band bending", "the k-mesh is shifted to leave out the zone's centre, so states at a band's very edge aren't sampled; a negative barrier means that the Fermi level lies in the band, and its size is rough", "VASP supplied the band edges' small steps from the k-mesh to the true extrema, and the spin–orbit shift", "in choosing the cells, any more or less N than a stoichiometric face has was priced at whichever end of the semiconductor's range of chemical potentials favours it least", "the search could add or remove outer atoms, so the element that meets the contact needn't be the one that usually ends this face"], "electron_barrier_eV": 1.6, "hole_barrier_eV": 1.56, "hse06_band_gap_eV": 3.15, "interface_energy_J_per_m2": 1.57, "interface_energy_with_no_reservoir_J_per_m2": 1.63, "values_are": "means over the cells", "cells_without_a_result": 0, "barrier_standard_error_eV": 0.27, "barrier_standard_error_is": "from the 0.27 eV by which such a contact's cells usually scatter", "chemical_potentials_against_the_elements_eV": {"Ga": -0.17, "N": -1.14, "Au": -0.34}, "cells": [{"contact_face": "(111)", "contact_strains_percent": [-2.2, -2.2], "area_angstrom2": 61.6, "formula": "Au16Ga98N63", "electron_barrier_eV": 1.6, "hole_barrier_eV": 1.56, "interface_energy_J_per_m2": 1.57, "rough_electron_barrier_at_the_opposite_face_eV": 0.73, "k_mesh": [4, 4, 1], "largest_force_eV_per_angstrom": 0.095, "relaxation_settled": true, "thickest_mixed_layer_angstrom": 0.0, "contact_atoms": 51, "contact_atoms_over_3.6_angstrom_from_the_semiconductors": 38, "structure_from_the_learned_potential": {"lattice_angstrom": [[6.377, 5.523, 0.0], [-7.971, 2.761, 0.0], [-0.156, -3.425, 39.383]], "species": ["Ga", "Ga", "Ga", "Ga", "Au", "Au", "Au", "Au", "Ga", "Ga", "Ga", "Ga", "Ga", "Ga", "Ga", "Ga", "Ga", "Ga", "N", "N", "N", "Ga", "N", "N", "N", "N", "Ga", "Ga", "Ga", "Ga", "Ga", "Ga", "Ga", "N", "N", "N", "N", "N", "N", "N", "Ga", "Ga", "Ga", "Ga", "Ga", "Ga", "Ga", "N", "N", "N", "N", "N", "N", "N", "Ga", "Ga", "Ga", "Ga", "Ga", "Ga", "Ga", "N", "N", "N", "N", "N", "N", "N", "Ga", "Ga", "Ga", "Ga", "Ga", "Ga", "Ga", "N", "N", "N", "N", "N", "N", "N", "Ga", "Ga", "Ga", "Ga", "Ga", "Ga", "Ga", "N", "N", "N", "N", "N", "N", "N", "Ga", "Ga", "Ga", "Ga", "Ga", "Ga", "Ga", "N", "N", "N", "N", "N", "N", "N", "Ga", "Ga", "Ga", "Ga", "Ga", "Ga", "Ga", "N", "N", "N", "N", "N", "N", "N", "Ga", "Ga", "Ga", "Ga", "Ga", "Ga", "Ga", "N", "N", "N", "N", "N", "N", "N", "Ga", "Ga", "Ga", "Ga", "Ga", "Au", "Au", "Au", "Ga", "Ga", "Ga", "Ga", "Au", "Ga", "Ga", "Ga", "Ga", "Ga", "Ga", "Au", "Au", "Au", "Au", "Ga", "Ga", "Ga", "Ga", "Ga", "Ga", "Ga", "Ga", "Au", "Au", "Au", "Au", "Ga", "Ga", "Ga", "Ga"], "cartesian_positions_angstrom": [[0.652, 4.068, -14.775], [-2.305, 1.261, -14.843], [-6.356, 2.886, -14.764], [-3.232, 5.493, -14.506], [1.583, 6.417, -14.313], [-1.751, 3.532, -13.658], [2.317, 2.474, -13.55], [5.738, 4.976, -13.653], [3.187, 4.825, -13.061], [-0.617, 5.841, -13.074], [-4.2, 3.086, -13.068], [-0.046, 1.809, -13.002], [6.334, 5.533, -10.793], [1.614, 2.714, -10.803], [-1.561, 2.787, -10.8], [0.004, 5.535, -10.72], [-4.767, 2.742, -10.711], [3.171, 5.514, -10.709], [-6.388, 3.649, -10.096], [-1.614, 0.942, -10.092], [0.035, 3.678, -10.102], [-3.188, 5.521, -10.336], [1.592, 6.436, -10.043], [-3.145, 3.665, -10.03], [3.159, 3.651, -10.022], [-1.602, 6.483, -10.029], [-6.381, 3.677, -8.122], [-1.594, 0.921, -8.12], [0.005, 3.674, -8.127], [1.594, 6.439, -8.086], [-1.576, 6.465, -8.046], [3.158, 3.681, -8.043], [-3.174, 3.65, -8.046], [-3.188, 5.518, -7.481], [3.193, 5.525, -7.466], [-4.79, 2.76, -7.469], [0.002, 5.509, -7.469], [-1.576, 2.75, -7.467], [1.579, 2.746, -7.466], [-0.002, 0.015, -7.466], [-4.788, 2.76, -5.502], [-3.187, 5.521, -5.498], [-1.586, 2.757, -5.502], [0.004, 5.516, -5.502], [0.001, 0.006, -5.501], [1.588, 2.756, -5.502], [3.192, 5.527, -5.5], [-6.378, 3.681, -4.875], [3.187, 3.68, -4.884], [-3.187, 3.678, -4.884], [-1.592, 6.443, -4.884], [-1.593, 0.92, -4.875], [0.0, 3.679, -4.874], [1.594, 6.442, -4.879], [-6.377, 3.682, -2.917], [3.188, 3.682, -2.917], [-3.188, 3.682, -2.917], [-1.594, 6.443, -2.917], [-1.594, 0.92, -2.917], [0.0, 3.682, -2.917], [1.594, 6.443, -2.917], [-4.783, 2.761, -2.277], [-3.188, 5.522, -2.277], [-1.594, 2.761, -2.277], [0.0, 5.522, -2.277], [0.0, 0.0, -2.277], [1.594, 2.761, -2.277], [3.188, 5.522, -2.277], [-4.783, 2.761, -0.32], [-3.188, 5.522, -0.32], [-1.594, 2.761, -0.32], [0.0, 5.522, -0.32], [0.0, 0.0, -0.32], [1.594, 2.761, -0.32], [3.188, 5.522, -0.32], [-6.377, 3.682, 0.32], [3.188, 3.682, 0.32], [-3.188, 3.682, 0.32], [-1.594, 6.443, 0.32], [-1.594, 0.92, 0.32], [0.0, 3.682, 0.32], [1.594, 6.443, 0.32], [-6.377, 3.682, 2.277], [3.188, 3.682, 2.277], [-3.188, 3.682, 2.277], [-1.594, 6.443, 2.277], [-1.594, 0.92, 2.277], [0.0, 3.682, 2.277], [1.594, 6.443, 2.277], [-4.783, 2.761, 2.917], [-3.188, 5.522, 2.917], [-1.594, 2.761, 2.917], [0.0, 5.522, 2.917], [0.0, 0.0, 2.917], [1.594, 2.761, 2.917], [3.188, 5.522, 2.917], [-4.781, 2.762, 4.87], [-3.191, 5.524, 4.869], [-1.594, 2.765, 4.867], [0.007, 5.525, 4.873], [0.003, 0.006, 4.869], [1.594, 2.762, 4.867], [3.186, 5.527, 4.87], [-6.372, 3.686, 5.514], [3.184, 3.683, 5.507], [-3.188, 3.681, 5.51], [-1.595, 6.446, 5.49], [-1.595, 0.924, 5.502], [0.0, 3.678, 5.508], [1.598, 6.45, 5.517], [-1.588, 6.444, 7.436], [-1.602, 0.922, 7.448], [-3.198, 3.674, 7.464], [3.179, 3.689, 7.458], [-6.359, 3.69, 7.47], [0.002, 3.683, 7.463], [1.598, 6.459, 7.486], [-0.006, 5.522, 8.061], [-3.19, 5.525, 8.059], [0.001, 0.011, 8.067], [3.198, 5.519, 8.099], [-4.782, 2.78, 8.145], [-1.595, 2.758, 8.108], [1.592, 2.764, 8.132], [-3.168, 5.534, 9.986], [6.359, 5.513, 9.995], [0.041, 5.58, 10.018], [3.125, 5.544, 10.069], [-1.591, 2.762, 10.055], [1.589, 2.761, 10.094], [-4.78, 2.718, 10.152], [-1.596, 6.454, 10.595], [1.588, 6.431, 10.668], [3.208, 3.667, 10.677], [-1.609, 0.912, 10.693], [-0.004, 3.711, 10.683], [-6.408, 3.677, 10.739], [-3.165, 3.713, 10.706], [3.491, 3.579, 12.58], [-0.141, 4.09, 12.586], [-6.886, 3.49, 12.615], [4.789, 6.236, 12.627], [-2.815, 4.069, 12.579], [-1.312, 6.502, 12.806], [1.415, 2.8, 14.084], [-2.752, 2.248, 14.424], [3.34, 5.176, 14.606], [-0.605, 6.7, 15.154], [-0.636, 2.476, 15.852], [-4.175, 4.48, 14.697], [-3.082, 6.41, 15.971], [0.992, 4.842, 15.796], [-6.43, 3.581, 15.968], [-2.478, 4.304, 17.337], [1.449, 3.011, 17.683], [1.97, 7.352, 16.43], [4.744, 5.813, 17.368], [-4.944, 3.79, 18.273], [-0.971, 2.556, 18.552], [-1.697, 6.657, 18.433], [2.268, 5.424, 18.274], [-0.087, 4.905, 19.351], [-4.18, 6.177, 19.274], [-3.371, 2.087, 19.439], [-7.314, 3.408, 19.354], [-4.944, 3.831, 20.991], [-1.002, 2.558, 21.133], [-1.7, 6.666, 21.01], [2.286, 5.338, 20.99], [-7.377, 3.415, 21.986], [-3.37, 2.067, 22.168], [-4.056, 6.168, 21.875], [-0.115, 4.902, 21.993], [-2.485, 4.357, 22.988], [1.487, 2.987, 22.54], [0.619, 7.191, 23.068], [4.577, 5.702, 22.979]]}, "structure_relaxed_in_r2scan": {"lattice_angstrom": [[6.377, 5.523, 0.0], [-7.971, 2.761, 0.0], [-0.275, -3.448, 39.423]], "species": ["Ga", "Ga", "Ga", "Ga", "Au", "Au", "Au", "Au", "Ga", "Ga", "Ga", "Ga", "Ga", "Ga", "Ga", "Ga", "Ga", "Ga", "N", "N", "N", "Ga", "N", "N", "N", "N", "Ga", "Ga", "Ga", "Ga", "Ga", "Ga", "Ga", "N", "N", "N", "N", "N", "N", "N", "Ga", "Ga", "Ga", "Ga", "Ga", "Ga", "Ga", "N", "N", "N", "N", "N", "N", "N", "Ga", "Ga", "Ga", "Ga", "Ga", "Ga", "Ga", "N", "N", "N", "N", "N", "N", "N", "Ga", "Ga", "Ga", "Ga", "Ga", "Ga", "Ga", "N", "N", "N", "N", "N", "N", "N", "Ga", "Ga", "Ga", "Ga", "Ga", "Ga", "Ga", "N", "N", "N", "N", "N", "N", "N", "Ga", "Ga", "Ga", "Ga", "Ga", "Ga", "Ga", "N", "N", "N", "N", "N", "N", "N", "Ga", "Ga", "Ga", "Ga", "Ga", "Ga", "Ga", "N", "N", "N", "N", "N", "N", "N", "Ga", "Ga", "Ga", "Ga", "Ga", "Ga", "Ga", "N", "N", "N", "N", "N", "N", "N", "Ga", "Ga", "Ga", "Ga", "Ga", "Au", "Au", "Au", "Ga", "Ga", "Ga", "Ga", "Au", "Ga", "Ga", "Ga", "Ga", "Ga", "Ga", "Au", "Au", "Au", "Au", "Ga", "Ga", "Ga", "Ga", "Ga", "Ga", "Ga", "Ga", "Au", "Au", "Au", "Au", "Ga", "Ga", "Ga", "Ga"], "cartesian_positions_angstrom": [[0.624, 4.044, -14.776], [-2.288, 1.237, -14.903], [-6.325, 2.945, -14.736], [-3.26, 5.523, -14.39], [1.587, 6.402, -14.332], [-1.797, 3.504, -13.664], [2.283, 2.527, -13.457], [5.792, 5.004, -13.598], [3.248, 4.863, -13.074], [-0.602, 5.799, -13.094], [-4.232, 3.108, -13.075], [-0.064, 1.847, -12.945], [6.332, 5.525, -10.784], [1.625, 2.719, -10.814], [-1.565, 2.788, -10.795], [0.005, 5.532, -10.746], [-4.771, 2.733, -10.733], [3.172, 5.526, -10.726], [-6.387, 3.645, -10.093], [-1.614, 0.944, -10.078], [0.036, 3.68, -10.096], [-3.192, 5.522, -10.353], [1.59, 6.434, -10.041], [-3.153, 3.668, -10.03], [3.164, 3.665, -10.019], [-1.601, 6.474, -10.026], [-6.381, 3.677, -8.13], [-1.595, 0.925, -8.118], [0.006, 3.676, -8.134], [1.592, 6.44, -8.098], [-1.576, 6.465, -8.056], [3.158, 3.687, -8.054], [-3.176, 3.653, -8.057], [-3.189, 5.521, -7.475], [3.191, 5.529, -7.46], [-4.789, 2.76, -7.466], [0.002, 5.513, -7.465], [-1.578, 2.755, -7.462], [1.581, 2.749, -7.464], [-0.001, 0.015, -7.461], [-4.788, 2.76, -5.505], [-3.188, 5.522, -5.502], [-1.587, 2.759, -5.504], [0.003, 5.516, -5.505], [-0.001, 0.006, -5.503], [1.588, 2.755, -5.506], [3.19, 5.527, -5.502], [-6.377, 3.681, -4.872], [3.186, 3.681, -4.881], [-3.188, 3.679, -4.881], [-1.593, 6.444, -4.881], [-1.594, 0.922, -4.872], [0.002, 3.68, -4.872], [1.593, 6.443, -4.875], [-6.377, 3.682, -2.917], [3.188, 3.682, -2.917], [-3.188, 3.682, -2.917], [-1.594, 6.443, -2.917], [-1.594, 0.92, -2.917], [0.0, 3.682, -2.917], [1.594, 6.443, -2.917], [-4.783, 2.761, -2.277], [-3.188, 5.522, -2.277], [-1.594, 2.761, -2.277], [0.0, 5.522, -2.277], [0.0, 0.0, -2.277], [1.594, 2.761, -2.277], [3.188, 5.522, -2.277], [-4.783, 2.761, -0.32], [-3.188, 5.522, -0.32], [-1.594, 2.761, -0.32], [0.0, 5.522, -0.32], [0.0, 0.0, -0.32], [1.594, 2.761, -0.32], [3.188, 5.522, -0.32], [-6.377, 3.682, 0.32], [3.188, 3.682, 0.32], [-3.188, 3.682, 0.32], [-1.594, 6.443, 0.32], [-1.594, 0.92, 0.32], [0.0, 3.682, 0.32], [1.594, 6.443, 0.32], [-6.377, 3.682, 2.277], [3.188, 3.682, 2.277], [-3.188, 3.682, 2.277], [-1.594, 6.443, 2.277], [-1.594, 0.92, 2.277], [0.0, 3.682, 2.277], [1.594, 6.443, 2.277], [-4.783, 2.761, 2.917], [-3.188, 5.522, 2.917], [-1.594, 2.761, 2.917], [0.0, 5.522, 2.917], [0.0, 0.0, 2.917], [1.594, 2.761, 2.917], [3.188, 5.522, 2.917], [-4.788, 2.758, 4.871], [-3.197, 5.52, 4.871], [-1.6, 2.76, 4.869], [-0.0, 5.521, 4.876], [-0.004, 0.002, 4.87], [1.587, 2.757, 4.868], [3.178, 5.523, 4.872], [-6.379, 3.682, 5.509], [3.176, 3.68, 5.5], [-3.195, 3.677, 5.504], [-1.601, 6.443, 5.489], [-1.602, 0.919, 5.497], [-0.005, 3.675, 5.505], [1.59, 6.447, 5.515], [-1.6, 6.437, 7.436], [-1.615, 0.913, 7.445], [-3.215, 3.668, 7.457], [3.164, 3.681, 7.452], [-6.372, 3.681, 7.466], [-0.009, 3.676, 7.46], [1.584, 6.452, 7.485], [-0.018, 5.513, 8.062], [-3.205, 5.519, 8.049], [-0.012, 0.004, 8.063], [3.183, 5.51, 8.091], [-4.796, 2.771, 8.142], [-1.61, 2.753, 8.089], [1.579, 2.753, 8.124], [-3.193, 5.521, 9.975], [6.337, 5.494, 9.992], [0.015, 5.558, 10.03], [3.101, 5.532, 10.063], [-1.617, 2.758, 10.028], [1.564, 2.732, 10.087], [-4.807, 2.703, 10.157], [-1.625, 6.438, 10.587], [1.566, 6.417, 10.671], [3.183, 3.65, 10.669], [-1.637, 0.907, 10.672], [-0.022, 3.684, 10.669], [-6.433, 3.653, 10.752], [-3.192, 3.703, 10.693], [3.384, 3.558, 12.561], [-0.214, 3.963, 12.586], [-7.007, 3.439, 12.607], [4.748, 6.4, 12.604], [-2.824, 4.055, 12.558], [-1.295, 6.425, 12.778], [1.364, 2.717, 14.088], [-2.861, 2.258, 14.435], [3.402, 5.15, 14.54], [-0.54, 6.706, 15.108], [-0.682, 2.56, 15.879], [-4.16, 4.566, 14.662], [-3.016, 6.449, 15.944], [1.135, 4.865, 15.796], [-6.388, 3.556, 15.97], [-2.39, 4.326, 17.299], [1.483, 3.03, 17.728], [2.047, 7.363, 16.513], [4.795, 5.887, 17.308], [-4.894, 3.767, 18.24], [-0.899, 2.601, 18.665], [-1.668, 6.681, 18.404], [2.337, 5.447, 18.288], [-0.006, 4.969, 19.421], [-4.154, 6.155, 19.243], [-3.285, 2.11, 19.489], [-7.241, 3.421, 19.396], [-4.9, 3.827, 21.005], [-0.981, 2.61, 21.248], [-1.657, 6.694, 21.012], [2.354, 5.372, 21.028], [-7.33, 3.434, 22.028], [-3.344, 2.108, 22.313], [-3.998, 6.167, 21.837], [-0.028, 4.981, 22.063], [-2.414, 4.435, 23.091], [1.554, 3.01, 22.574], [0.651, 7.256, 23.255], [4.592, 5.673, 23.049]]}}], "notes_on_the_results": {"notes": ["the search could add or remove atoms at the chemical potentials given, as if from a reservoir, and the interface energy includes what that gained; had the two crystals been their only source, with pure elements left over, the same cells would give 1.63 J/m², or less if those elements reacted in turn"]}, "run_times": ["structure search with the learned potential PET-MAD (177 atoms): 831 s on 16 vCPUs (AMD EPYC).", "r²SCAN relaxation in our DFT code (177 atoms): 307 s on 16 vCPUs (Intel Xeon).", "r²SCAN single point in our DFT code (177 atoms): 1,032 s on 16 vCPUs (AMD EPYC)."]}